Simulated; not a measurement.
{"formula": "Ba3InGaSi2", "space_group": "Imm2", "property": "electric field gradients and quadrupole couplings", "method": {"name": "r²SCAN", "program": "dft", "known_error": "In our tests on 74 crystals, 83 quadrupole couplings of various elements lay typically 10% from the measured ones, and within 25% four times in five, though small ones can be far off."}, "notes": ["The gradients are for atoms at rest. Vzz is the tensor's principal value of largest size. A coupling is the size of eQVzz/h, for the isotope's tabulated quadrupole moment Q (Stone, IAEA, INDC(NDS)-0833, 2021). A site's number counts its element's sites in the structure's order.", "Spin–orbit coupling is left out, which can move the gradients at and beside In. In our tests it moved some heavy elements' by next to nothing, and Bi's in Bi₂Se₃ by over half."], "caution": "Some of these results are doubtful; see the notes after them.", "values": {"sites": {"Ba1": {"Vzz_1e21_V_per_m2": -1.12, "asymmetry": 0.93, "isotope": "137Ba", "quadrupole_coupling_size_MHz": 6.37, "highest_NQR_line_MHz": 3.62}, "Ba2": {"Vzz_1e21_V_per_m2": -1.0, "asymmetry": 0.68, "isotope": "137Ba", "quadrupole_coupling_size_MHz": 5.69, "highest_NQR_line_MHz": 3.05}, "Ba3": {"Vzz_1e21_V_per_m2": 5.06, "asymmetry": 0.72, "isotope": "137Ba", "quadrupole_coupling_size_MHz": 28.8, "highest_NQR_line_MHz": 15.6}, "In": {"Vzz_1e21_V_per_m2": 5.6, "asymmetry": 0.67, "isotope": "115In", "quadrupole_coupling_size_MHz": 105, "highest_NQR_line_MHz": 16.8}, "Ga": {"Vzz_1e21_V_per_m2": 1.41, "asymmetry": 0.38, "Vzz_axis": "along b", "isotope": "69Ga", "quadrupole_coupling_size_MHz": 5.81, "highest_NQR_line_MHz": 2.98}, "Si1": {"Vzz_1e21_V_per_m2": 2.36, "asymmetry": 0.71}, "Si2": {"Vzz_1e21_V_per_m2": -1.48, "asymmetry": 0.71}}}, "structure": {"cell": {"a": 4.372, "b": 5.124, "c": 20.206}, "sites": [["Ba", "2a", 0, 0, 0], ["Ba", "2a", 0, 0, 0.3689], ["Ba", "2b", 0, 0.5, 0.6789], ["In", "2b", 0, 0.5, 0.2461], ["Ga", "2b", 0, 0.5, 0.1147], ["Si", "2a", 0, 0, 0.5491], ["Si", "2a", 0, 0, 0.8217]], "relaxed_in": "r²SCAN", "starting_structure": "a calculated one from the Open Quantum Materials Database"}, "ground_state": {"method": "r²SCAN", "program": "dft", "energy_above_hull_meV_per_atom": 38, "magnetic_order": "none"}, "notes_on_the_results": {"notes": ["By Löwdin's projections, Ga's p orbital along the axis of Vzz holds 0.80 electrons, and the two across it 0.73 each on average. These counts move charge from anions to cations, so they compare only between sites with like neighbours, and to about 0.03 electron. In our tests an imbalance of under 0.2 electron followed the gradient poorly.", "At Ba1, Ba2, Ba3, In, Si1 and Si2, a coarser mesh of k-points may change the gradient by up to a quarter, or by 0.04 × 10²¹ V/m² where it is small.", "Where the asymmetry is near 1, Vzz's sign and axis say little."]}, "run_times": {"this_property": ["r²SCAN single point with electric field gradients, 2 runs (7 atoms): 13 s (1,125 k-points) and 21 s (1,728 k-points) on 16 vCPUs (AMD EPYC).", "r²SCAN single point (7 atoms, 384 k-points): 27 s on 4 vCPUs (AMD EPYC).", "Together these used 11 vCPU-minutes."]}}